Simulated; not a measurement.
{"formula": "Li3Rh3GeO8", "space_group": "R-3m", "property": "orbital make-up of the electronic states", "method": {"name": "r²SCAN, with Löwdin's projections of the states", "program": "our DFT code", "known_error": "In our tests on 61 crystals, our DFT code and VASP agreed within 0.05 eV on a centre and 1 point on a share nine times in ten, but another choice of orbitals often changes a share by 10 to 60% of itself, and typically moves a centre by 0.1 eV, or by 0.3 for an early metal's d and 0.7 for a metal's p."}, "notes": ["Our DFT code projects the states on free atoms' orbitals, made orthogonal by Löwdin's method, and our own script averages over energy, so counts and shares are approximate.", "A shell's centre is the mean energy of the middle 80% of its filled states, over all its element's atoms, and its marks are the means around their 10% and 90% points. Its count includes its share of the bonds, so a formally empty shell has one too.", "What a shell has below the lowest energy that is counted, as in the 2s bands of N, O and F, is left out, so its count can be short.", "Energies are from the valence-band top, and states are counted down to −12 eV, or −17 for Ge 4s. A shell may have gaps between its marks, so its centre is a mean and needn't be a level. Weight in a distant band can pull a mark far out, and the centre too.", "The shares of the highest filled and the lowest empty state are means over any states that are degenerate with them. Those within 0.3 eV can differ, since a flatter band nearby can outweigh that state.", "The rest of the states lies in shells that aren't named, such as most elements' outer s, or in no orbital, as between the atoms. Most metals' empty p shells aren't projected on, so their neighbours' counts and shares take in part of that weight.", "The remaining notes are on the crystal's structure and ground state.", "In our tests on compounds of Rh, Ir, Pd, Pt or Au with oxygen or a halogen, the gap in r²SCAN was typically 30 to 50% narrower than HSE06's, which may itself be too wide."], "structure": {"cell": {"a": 5.975, "c": 14.434}, "sites": [["Li", "9d", 0.5, 0, 0.5], ["Rh", "9e", 0.5, 0, 0], ["Ge", "3a", 0, 0, 0], ["O", "6c", 0, 0, 0.2571], ["O", "18h", 0.1546, 0.8454, 0.0718]], "relaxed_in": "r²SCAN", "starting_structure": "a calculated one from the Alexandria database"}, "values": {"filled_shells": {"Rh 4d": {"electrons_per_atom": 7.3, "centre_eV": -2.33, "lower_mark_eV": -6.3, "upper_mark_eV": -0.3}, "Ge 4s": {"electrons_per_atom": 0.7, "centre_eV": -8.16, "lower_mark_eV": -9.0, "upper_mark_eV": -2.1}, "Ge 4p": {"electrons_per_atom": 0.9, "centre_eV": -6.2, "lower_mark_eV": -7.1, "upper_mark_eV": -2.7}, "O 2p": {"electrons_per_atom": 5.0, "centre_eV": -4.46, "lower_mark_eV": -6.8, "upper_mark_eV": -1.8}}, "shares_within_0.3_eV_of_the_valence_band_top_percent": {"Rh 4d": 75, "O 2p": 23, "the rest": 2}, "shares_within_0.3_eV_of_the_conduction_band_bottom_percent": {"Rh 4d": 61, "O 2p": 24, "Ge 4p": 3, "the rest": 12}, "shares_of_the_highest_filled_state_percent": {"Rh 4d": 62, "O 2p": 36, "the rest": 1}, "shares_of_the_lowest_empty_state_percent": {"Rh 4d": 63, "O 2p": 19, "Ge 4p": 3, "the rest": 16}}, "ground_state": {"method": "r²SCAN", "program": "our DFT code", "energy_above_hull_meV_per_atom": 26, "magnetic_order": "none"}, "run_times": {"this_property": ["Our DFT code, r²SCAN single point with density of states (15 atoms, 5×5×5 k-mesh, 12×12×12 k-mesh for the density of states): 7 s on 16 vCPUs (AMD EPYC)."]}}